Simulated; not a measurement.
{"formula": "Ca6AgGa5", "space_group": "Cmmm", "property": "orbital make-up of the electronic states", "method": {"name": "r²SCAN, with Löwdin's projections of the states", "program": "our DFT code", "known_error": "In our tests on 61 crystals, our DFT code and VASP agreed within 0.05 eV on a centre and 1 point on a share nine times in ten, but another choice of orbitals often changes a share by 10 to 60% of itself, and typically moves a centre by 0.1 eV, or by 0.3 for an early metal's d and 0.7 for a metal's p."}, "notes": ["Our DFT code projects the states on free atoms' orbitals, made orthogonal by Löwdin's method, and our own script averages over energy, so counts and shares are approximate.", "A shell's centre is the mean energy of the middle 80% of its filled states, over all its element's atoms, and its marks are the means around their 10% and 90% points. Its count includes its share of the bonds, so a formally empty shell has one too.", "Energies are from the Fermi level, and states are counted down to −12 eV, or −17 for Ga 4s and Ga 4p. A shell may have gaps between its marks, so its centre is a mean and needn't be a level. Weight in a distant band can pull a mark far out, and the centre too.", "Densities of states are of both spins, and are converged to about 5%, except beside narrow peaks and in dips. Those at the Fermi level are averaged over about 0.1 eV, so beside a steep edge they take in its tail.", "The rest of the states lies in shells that aren't named, such as most elements' outer s, or in no orbital, as between the atoms. Most metals' empty p shells aren't projected on, so their neighbours' counts and shares take in part of that weight.", "The empty d shell of Ca is projected on for the shares, and not for the counts.", "The d shell of Ca is wide enough to take in part of the neighbours' states, so its weight at the Fermi level can be too high."], "structure": {"cell": {"a": 5.159, "b": 15.504, "c": 7.326}, "sites": [["Ca", "4k", 0, 0, 0.2514], ["Ca", "8n", 0, 0.3337, 0.2516], ["Ag", "2b", 0.5, 0, 0], ["Ga", "2c", 0.5, 0, 0.5], ["Ga", "4i", 0, 0.1692, 0], ["Ga", "4j", 0, 0.1675, 0.5]], "relaxed_in": "r²SCAN", "starting_structure": "a calculated one from the Alexandria database"}, "values": {"filled_shells": {"Ag 4d": {"electrons_per_atom": 9.9, "centre_eV": -4.87, "lower_mark_eV": -5.0, "upper_mark_eV": -4.7}, "Ga 4s": {"electrons_per_atom": 1.6, "centre_eV": -5.83, "lower_mark_eV": -7.1, "upper_mark_eV": -3.0}, "Ga 4p": {"electrons_per_atom": 2.8, "centre_eV": -1.44, "lower_mark_eV": -4.0, "upper_mark_eV": -0.4}}, "states_at_the_fermi_level_per_eV_per_atom": 0.53, "mean_states_per_eV_per_atom_in_ranges_from_the_fermi_level": {"−1.5 to 0 eV": 0.61, "−0.3 to 0 eV": 0.49, "0 to 0.3 eV": 0.45, "0 to 1.5 eV": 0.43}, "shares_at_the_fermi_level_percent": {"Ga 4p": 51, "Ca 3d": 36, "Ga 4s": 3, "Ag 4d": 1, "the rest": 10}, "states_at_the_fermi_level_per_eV_per_atom_of_its_element": {"Ca 3d": 0.38, "Ag 4d": 0.041, "Ga 4s": 0.043, "Ga 4p": 0.64}}, "ground_state": {"method": "r²SCAN", "program": "our DFT code", "energy_above_hull_meV_per_atom": 50, "magnetic_order": "none"}, "notes_on_the_results": {"notes": ["Within 1.5 eV of the Fermi level the density of states, per eV and atom and averaged over about 0.1 eV, is highest (0.85) at −1.15 eV. It stays above half of that from −1.78 to −0.48 eV, which reaches beyond those 1.5 eV. Within 1.5 eV of the Fermi level it is lowest (0.37) at +1.15 eV."]}, "run_times": {"this_property": ["Our DFT code, r²SCAN single point with density of states, 2 runs (12 atoms, 245 k-points, 1,764-point k-mesh for the density of states): 43 to 50 s each on 16 vCPUs (AMD EPYC).", "Of these, the runs added for the analysis of the shells (methods run: r²SCAN) used 13 vCPU-minutes.", "Of these, the runs added for the analysis of the Fermi level (methods run: r²SCAN) used 11 vCPU-minutes.", "A calculation may also rest on runs that weren't added for it."]}}